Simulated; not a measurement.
{"formula": "Ba2Zr7O16", "space_group": "R-3", "property": "Seebeck coefficient against doping and temperature", "of": {"carriers": "electrons"}, "method": {"name": "Boltzmann equation at a constant relaxation time, on HSE06's bands with spin–orbit coupling, as our own script fitted them to its levels and r²SCAN's", "program": "The DFT code and BoltzTraP2 26.3.1", "known_error": "In our only tests with gaps over 1 eV in r²SCAN, on three oxides and TiCoSb, whose gaps reach 2.2 eV, it fell short of all 14 measured coefficients, typically by a third. Our checks add no k-points between the lines that a note describes, so a value can occasionally be off by several times what they show, above all where many bands cross near an edge, as in a supercell."}, "notes": ["Each mass is that of one parabolic band with as many electrons and the same conductivity or Seebeck coefficient.", "While one sign of carrier conducts, the coefficient depends on how the relaxation time changes with energy, and not on its length. The second set of values has scattering in proportion to the density of states, which in doped crystals missed measurements by more, nearly always falling short, and sometimes had the wrong sign.", "The highest power factor is sought among the dopings of 10¹⁷ to 10²¹ per cm³ that give the coefficient the carriers' own sign, and leave the Fermi level within 0.5 eV of the gap.", "Doping only moves the Fermi level in the static crystal's bands, which is crude at 10²¹ per cm³. Phonon drag and polarons are left out, and whether the crystal can be so doped or so heated isn't calculated.", "The remaining notes are on the crystal's structure and ground state.", "The gap in r²SCAN is typically 20 to 30% too narrow, by our tests."], "caution": "Some of these results are doubtful; see the notes after them.", "values": {"net_doping_per_cm3": [1e+18, 1e+19, 1e+20, 1e+21], "seebeck_coefficient_microvolt_per_K": {"300 K": [-667, -468, -270, -76], "600 K": [-716, -518, -319, -119], "900 K": [-751, -552, -354, -158]}, "seebeck_coefficient_with_scattering_by_density_of_states_microvolt_per_K": {"300 K": [-653, -454, -255, -56], "600 K": [-702, -504, -305, -107], "900 K": [-736, -537, -339, -142]}, "seebeck_coefficient_by_axis_microvolt_per_K": {"a": {"300 K": [-666, -467, -268, -74], "600 K": [-711, -513, -314, -111], "900 K": [-738, -539, -340, -138]}, "c": {"300 K": [-740, -542, -346, -165], "600 K": [-845, -646, -448, -252], "900 K": [-919, -720, -522, -324]}}, "conductivity_over_relaxation_time_1e18_per_ohm_m_s": {"300 K": [0.012, 0.12, 1.2, 9.6], "600 K": [0.009, 0.09, 0.88, 7.3], "900 K": [0.007, 0.07, 0.69, 5.9]}, "conductivity_over_relaxation_time_by_axis_1e18_per_ohm_m_s": {"a": {"300 K": [0.017, 0.17, 1.7, 14], "600 K": [0.013, 0.13, 1.3, 10], "900 K": [0.0098, 0.097, 0.96, 8.0]}, "c": {"300 K": [0.00058, 0.0058, 0.06, 0.86], "600 K": [0.00098, 0.0098, 0.1, 1.2], "900 K": [0.0016, 0.016, 0.16, 1.9]}}, "fermi_level_above_the_conduction_band_bottom_eV": {"300 K": [-0.15, -0.09, -0.03, 0.07], "600 K": [-0.34, -0.22, -0.1, 0.04], "900 K": [-0.55, -0.38, -0.19, 0.01]}, "conductivity_mass_in_electron_masses": {"300 K": [2.4, 2.4, 2.4, 2.9], "600 K": [3.1, 3.1, 3.2, 3.8], "900 K": [4.0, 4.0, 4.1, 4.7]}, "seebeck_mass_in_electron_masses": {"300 K": [3.8, 3.8, 3.7, 2.6], "600 K": [2.8, 2.8, 2.8, 2.2], "900 K": [2.4, 2.4, 2.4, 2.2]}, "highest_power_factor_over_relaxation_time_1e10_W_per_m_K2_s": {"300 K": 10, "600 K": 13, "900 K": 15}, "doping_at_that_power_factor_per_cm3": {"300 K": 3e+20, "600 K": 4e+20, "900 K": 7e+20}, "seebeck_coefficient_at_that_power_factor_microvolt_per_K": {"300 K": -181, "600 K": -189, "900 K": -190}, "gap_of_these_bands_eV": 5.42}, "structure": {"cell": {"a": 6.479, "c": 27.197}, "sites": [["Ba", "6c", 0, 0, 0.3337], ["Zr", "3a", 0, 0, 0], ["Zr", "18f", 0.0021, 0.3689, 0.8837], ["O", "6c", 0, 0, 0.2342], ["O", "6c", 0, 0, 0.4315], ["O", "18f", 0.0054, 0.2693, 0.9551], ["O", "18f", 0.0132, 0.2889, 0.1374]], "relaxed_in": "r²SCAN", "starting_structure": "a calculated one from the Materials Project"}, "ground_state": {"method": "r²SCAN", "program": "dft", "energy_above_hull_meV_per_atom": 34, "magnetic_order": "none"}, "notes_on_the_results": {"notes": ["The bands are r²SCAN's, corrected by a fit to HSE06's own levels at 34 k-points. Near the edges the fit misses a point that is left out of it by about 3 meV, on average.", "The bands have a gap of 5.42 eV, against a gap of 4.35 eV in r²SCAN with spin–orbit coupling.", "Within 0.3 eV of their bottom, the conduction bands have minima at a point near k = (0.68, −0.35, 0.19) (2 valleys) and at a point near k = (0.31, −0.04, 1.06) (6 valleys, 0.29 eV higher). Here k is in the reciprocal axes of the conventional cell. Valleys with a barrier of under 15 meV between them count as one. Where two bands cross, the interpolation can make the crossing look like a valley.", "The sums count the calculated bands' states within 1.2 eV of the band edges, with BoltzTraP2's limit on the Fermi function's argument (fd._FD_XMAX) set to 60. For the second set, our script finds the mean squared velocity at each energy in bins of 0.005 meV, on up to eight randomly shifted k-meshes.", "BoltzTraP2 interpolated the bands from 393 k-points that symmetry leaves distinct, and misses further points near the edges by about 1 meV. The crystal's lattice planes lie up to 9.1 Å apart, so each k-point near a band edge was put on a line of 16 across the zone, at right angles to those planes. As a check, the sums were repeated with lines of half as many, and with a Fourier series that is smoother from one line to the next, each time with other random shifts. That changes the given tables of Seebeck coefficients and conductivities by 2% or less, with a coefficient's size taken as at least 86 μV/K and at most 500.", "The values without an axis are for grains of all orientations side by side. It can conduct under 5% as well along c as it does at best, so the coefficient there is of little use."]}, "run_times": {"this_property": ["r²SCAN+SOC single point with band energies, 5 runs (25 atoms, 32 k-points): from 12 s (bands at 4 k-points) to 41 s (bands at 49 k-points) on 16 vCPUs (AMD EPYC), summing to 2.5 min.", "Gaussian-process model of a hybrid's correction to the bands, 3 runs: 2 s each on 4 vCPUs (AMD EPYC), summing to 6 s.", "HSE06+SOC single point with band energies, 5 runs (25 atoms, 16 k-points, bands at 6 k-points, light settings): 1.8 to 2.1 min each on 32 vCPUs (AMD EPYC), summing to 9.8 min.", "r²SCAN+SOC single point with band energies, 4 runs (25 atoms, 32 k-points): from 54 s to 9.0 min (both of those: bands at 69 k-points) on 16 vCPUs (Intel Xeon), summing to 14 min.", "BoltzTraP2, band interpolation and Boltzmann transport, 3 runs (25 atoms, 26 bands): from 27 s (197 irreducible k-points) to 35 s (393 irreducible k-points) on 4 vCPUs (AMD EPYC), summing to 91 s.", "BoltzTraP2, band interpolation and search for valleys (25 atoms, 26 bands, 121 irreducible k-points): 2 s on 4 vCPUs (AMD EPYC).", "Together these used 9.7 vCPU-hours."]}}